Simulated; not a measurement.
{"formula": "Na5WO4N", "space_group": "Cmc2_1", "property": "Seebeck coefficient against doping and temperature", "of": {"carriers": "electrons"}, "method": {"name": "Boltzmann equation at a constant relaxation time, on HSE06's bands with spin–orbit coupling, as our own script fitted them to its levels and r²SCAN's", "program": "The DFT code and BoltzTraP2 26.3.1", "known_error": "In our only tests with gaps over 1 eV in r²SCAN, on three oxides and TiCoSb, whose gaps reach 2.2 eV, it fell short of all 14 measured coefficients, typically by a third."}, "notes": ["BoltzTraP2 interpolated the bands from 90 k-points that symmetry leaves distinct, and misses further points near the edges by about 3 meV.", "Each mass is that of one parabolic band with as many electrons and the same conductivity or Seebeck coefficient.", "The values without an axis are for grains of all orientations side by side.", "While one sign of carrier conducts, the coefficient depends on how the relaxation time changes with energy, and not on its length. The second set of values has scattering in proportion to the density of states, which in doped crystals missed measurements by more, nearly always falling short, and sometimes had the wrong sign.", "The highest power factor is sought among the dopings of 10¹⁷ to 10²¹ per cm³ that give the coefficient the carriers' own sign, and leave the Fermi level within 0.5 eV of the gap.", "Doping only moves the Fermi level in the static crystal's bands, which is crude at 10²¹ per cm³. Phonon drag and polarons are left out, and whether the crystal can be so doped or so heated isn't calculated.", "The remaining notes are on the crystal's structure and ground state.", "In a wide-gap oxide of Ti, V, Nb, Ta, Mo or W, the gap in r²SCAN is typically 0 to 15% below the measured edge of absorption, by our tests."], "structure": {"cell": {"a": 9.808, "b": 5.758, "c": 10.557}, "sites": [["Na", "4a", 0, 0.0878, 0], ["Na", "8b", 0.1848, 0.1511, 0.2308], ["Na", "8b", 0.1919, 0.4816, 0.4799], ["W", "4a", 0, 0.2906, 0.7156], ["O", "8b", 0.1354, 0.2221, 0.8459], ["O", "8b", 0.1366, 0.1691, 0.6012], ["N", "4a", 0, 0.4057, 0.1859]], "relaxed_in": "r²SCAN", "starting_structure": "a calculated one from the Materials Project"}, "values": {"net_doping_per_cm3": [1e+18, 1e+19, 1e+20, 1e+21], "seebeck_coefficient_microvolt_per_K": {"300 K": [-518, -328, -170, -53], "600 K": [-652, -454, -264, -99], "900 K": [-716, -517, -321, -138]}, "seebeck_coefficient_with_scattering_by_density_of_states_microvolt_per_K": {"300 K": [-387, -201, -66, 16], "600 K": [-534, -338, -155, -13], "900 K": [-622, -424, -231, -63]}, "seebeck_coefficient_by_axis_microvolt_per_K": {"a": {"300 K": [-524, -336, -180, -59], "600 K": [-660, -463, -272, -104], "900 K": [-720, -522, -325, -138]}, "b": {"300 K": [-504, -314, -153, -44], "600 K": [-633, -436, -246, -87], "900 K": [-702, -504, -309, -130]}, "c": {"300 K": [-527, -337, -177, -53], "600 K": [-659, -461, -270, -103], "900 K": [-722, -524, -328, -144]}}, "conductivity_over_relaxation_time_1e18_per_ohm_m_s": {"300 K": [0.031, 0.31, 2.9, 17], "600 K": [0.02, 0.2, 1.8, 12], "900 K": [0.012, 0.12, 1.1, 8.3]}, "conductivity_over_relaxation_time_by_axis_1e18_per_ohm_m_s": {"a": {"300 K": [0.035, 0.35, 3.3, 22], "600 K": [0.024, 0.24, 2.3, 15], "900 K": [0.015, 0.15, 1.4, 11]}, "b": {"300 K": [0.033, 0.33, 2.8, 13], "600 K": [0.018, 0.18, 1.6, 9.3], "900 K": [0.01, 0.1, 0.95, 6.6]}, "c": {"300 K": [0.025, 0.25, 2.4, 15], "600 K": [0.017, 0.17, 1.6, 11], "900 K": [0.011, 0.1, 1.0, 7.7]}}, "fermi_level_above_the_conduction_band_bottom_eV": {"300 K": [-0.08, -0.02, 0.06, 0.19], "600 K": [-0.25, -0.13, 0.0, 0.15], "900 K": [-0.46, -0.28, -0.1, 0.1]}, "conductivity_mass_in_electron_masses": {"300 K": [0.9, 0.92, 0.99, 1.7], "600 K": [1.4, 1.4, 1.5, 2.4], "900 K": [2.4, 2.4, 2.5, 3.4]}, "seebeck_mass_in_electron_masses": {"300 K": [1.2, 1.3, 1.6, 1.8], "600 K": [1.7, 1.7, 1.8, 1.8], "900 K": [1.9, 1.9, 1.9, 1.8]}, "highest_power_factor_over_relaxation_time_1e10_W_per_m_K2_s": {"300 K": 8.9, "600 K": 16, "900 K": 18}, "doping_at_that_power_factor_per_cm3": {"300 K": 2e+20, "600 K": 3e+20, "900 K": 5e+20}, "seebeck_coefficient_at_that_power_factor_microvolt_per_K": {"300 K": -132, "600 K": -174, "900 K": -187}, "gap_of_these_bands_eV": 4.65}, "ground_state": {"method": "r²SCAN", "program": "dft", "energy_above_hull_meV_per_atom": 0, "magnetic_order": "none"}, "notes_on_the_results": {"notes": ["The bands are r²SCAN's, corrected by a fit to HSE06's own levels at 50 k-points. Near the edges the fit misses a point that is left out of it by about 18 meV, on average.", "The bands have a gap of 4.65 eV, against a gap of 3.71 eV in r²SCAN with spin–orbit coupling.", "Within 0.3 eV of their bottom, the conduction bands have minima at Γ (one valley), at the zone-boundary point k = (1, 0, 0) (one valley, 0.08 eV higher) and at the zone-boundary point k = (0, 0, 0.5) (one valley, in one spin–orbit branch, 0.22 eV higher). Here k is in the reciprocal axes of the conventional cell. Near the valence band's top the fit misses one of HSE06's own levels by 64 meV. Near the conduction band's bottom the fit misses one of HSE06's own levels by 30 meV, so a valley there may be only the fit's, and the electrons' masses and coefficients may be well off. Valleys with a barrier of under 15 meV between them count as one. Where the coupling parts the spins, a valley that is named for a point may lie beside it."]}, "run_times": {"this_property": ["r²SCAN+SOC single point with band energies, 6 runs (22 atoms, 32 k-points): from 31 s (bands at 8 k-points) to 1.7 min (bands at 76 k-points) on 16 vCPUs (Intel Xeon), summing to 5.9 min.", "Gaussian-process model of a hybrid's correction to the bands, 4 runs: 1 to 3 s each on 4 vCPUs (AMD EPYC), summing to 8 s.", "HSE06+SOC single point with band energies, 6 runs (22 atoms, 18 k-points, light settings): from 2.2 min (bands at 6 k-points) to 4.0 min (bands at 9 k-points) on 32 vCPUs (Intel Xeon), summing to 18 min.", "BoltzTraP2, band interpolation and Boltzmann transport (22 atoms, 36 bands, 90 irreducible k-points): 14 s on 4 vCPUs (AMD EPYC).", "BoltzTraP2, band interpolation and search for valleys (22 atoms, 36 bands, 90 irreducible k-points): 8 s on 4 vCPUs (AMD EPYC).", "Together these used 11 vCPU-hours."]}}